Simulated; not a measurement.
{"formula": "CdMoTeO6", "space_group": "P-42_1m", "property": "refractive index and optical absorption", "method": {"name": "r²SCAN+rVV10 by independent particles, moved to HSE06's gap, without excitons, local fields, phonons or spin–orbit coupling", "program": "dft", "known_error": "In our tests on 54 crystals with direct gaps over 1.2 eV, it missed the refractive index measured below the gap by 3% on average, while Abbe numbers were about a quarter too high, and absorption near the edge was often only half the measured."}, "notes": ["Local fields would lower the index and the absorption most for light polarised perpendicular to its layers. In our tests on four layered semiconductors, that index less the one within the layers was 0.2 to 0.6 too high, so a large birefringence may be half the real one, and a small one many times too small or of the wrong sign.", "The onsets share the error of HSE06's gap. In our tests on 35 oxides of early transition metals to which it gave over 4 eV, HSE06's gap was always wider than the measured one, mostly an edge of absorption, by 1.0 eV on average.", "Coordinates of k are in the reciprocal axes of the conventional cell.", "The remaining notes are on the crystal's structure and ground state.", "In a wide-gap oxide of Ti, V, Nb, Ta, Mo or W, the gap in r²SCAN+rVV10 is typically 0 to 15% below the measured edge of absorption, by our tests."], "values": {"refractive_index_at_long_wavelengths": 2.16, "electronic_permittivity": 4.68, "refractive_index_at_589_nm": 2.24, "refractive_index_at_589_nm_by_polarisation": {"across c": 2.3, "along c": 2.12}, "birefringence_at_long_wavelengths": 0.149, "birefringence_at_589_nm": 0.176, "abbe_number": 22, "onset_of_direct_absorption_at_1_per_μm_eV": 4.41, "onset_above_band_gap_eV": 0.08, "onset_of_direct_absorption_at_10_per_μm_eV": 4.42, "direct_absorption_at_589_nm_per_μm": 0, "efficiency_of_an_ideal_solar_cell_0.5_μm_thick_by_direct_absorption_percent": 0.0}, "measured": ["The measured birefringence is 0.2219, for light of 1,546.7 nm, optically negative, on a single crystal (Tian and co-authors).", "Measured: size of the birefringence 0.2868 (at 514 nm, optically negative, ordinary less extraordinary index)."], "structure": {"cell": {"a": 5.261, "c": 8.991}, "sites": [["Cd", "2a", 0, 0, 0], ["Mo", "2c", 0, 0.5, 0.3155], ["Te", "2c", 0, 0.5, 0.7383], ["O", "4e", 0.1821, 0.6821, 0.4321], ["O", "4e", 0.2823, 0.7823, 0.7869], ["O", "4e", 0.306, 0.806, 0.1258]], "relaxed_in": "r²SCAN+rVV10", "starting_structure": "a measured one from the Crystallography Open Database"}, "ground_state": {"method": "r²SCAN+rVV10", "program": "dft", "energy_above_hull_meV_per_atom": 9, "magnetic_order": "none"}, "notes_on_the_results": {"notes": ["Every transition is moved up by 0.87 eV, which makes the least direct gap 4.41 eV, as in HSE06. The band gap in HSE06 is 4.32 eV, and without phonons nothing is absorbed between the two.", "The transition across r²SCAN+rVV10's least direct gap, at a point near k = (0.46, 0.04, 0.5), is allowed: its Kane energy 2|p|²/m is 1.33 eV, as a mean over polarisations (2.0 across c and 0.01 along c). Several states lie at each end, and the Kane energy is summed over those at one end.", "The polarisations' onsets lie close together: their spread, from where one reaches 1 per μm to where all do, is 0.04 eV.", "Up to 11 eV, the mean ε₂, smoothed, has 5 peaks, of which the lowest in energy and the most prominent are 4.6 at 4.7 eV, 5.7 at 6.5 eV, 5.3 at 7.1 eV and 6.2 at 8.0 eV."]}, "run_times": {"this_property": ["HSE06 single point with band energies (18 atoms, 32 k-points, bands at 3 k-points): 45 s on 16 vCPUs (Intel Xeon).", "r²SCAN+rVV10 single point with independent-particle optics, 2 runs (18 atoms, 64 k-points): 24 s (1 k-point for the optics, 42 empty bands) and 3.8 min (64 empty bands) on 4 vCPUs (AMD EPYC).", "Together these used 29 vCPU-minutes."]}}